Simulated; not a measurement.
{"formula": "MnPtAuZn", "space_group": "I-4m2", "property": "orbital make-up of the electronic states", "method": {"name": "r²SCAN, with Löwdin's projections of the states", "program": "our DFT code", "known_error": "In our tests on 61 crystals, our DFT code and VASP agreed within 0.05 eV on a centre and 1 point on a share nine times in ten, but another choice of orbitals often changes a share by 10 to 60% of itself, and typically moves a centre by 0.1 eV, or by 0.3 for an early metal's d and 0.7 for a metal's p."}, "notes": ["Our DFT code projects the states on free atoms' orbitals, made orthogonal by Löwdin's method, and our own script averages over energy, so counts and shares are approximate.", "A shell's centre is the mean energy of the middle 80% of its filled states, over all its element's atoms, and its marks are the means around their 10% and 90% points. Its count includes its share of the bonds, so a formally empty shell has one too.", "In our tests against measurement (in arXiv:1505.05245 and arXiv:2007.11150), r²SCAN put the d states of Zn and Cd 1.6 to 3.2 eV too high.", "Energies are from the Fermi level, and states are counted down to −12 eV, or −17 for Zn 3d. A shell may have gaps between its marks, so its centre is a mean and needn't be a level. Weight in a distant band can pull a mark far out, and the centre too.", "Densities of states are of both spins, and are converged to about 5%, except beside narrow peaks and in dips. Those at the Fermi level are averaged over about 0.1 eV, so beside a steep edge they take in its tail.", "These states are calculated without spin–orbit coupling, which would split Au 5d and Pt 5d.", "The remaining notes are on the crystal's structure and ground state.", "r²SCAN can give a metal moments that are too large, or that the real one lacks, and can choose the wrong order."], "caution": "Some of these results are doubtful; see the notes after them.", "structure": {"cell": {"a": 4.644, "c": 5.663}, "sites": [["Mn", "2a", 0, 0, 0], ["Pt", "2c", 0, 0.5, 0.25], ["Au", "2d", 0, 0.5, 0.75], ["Zn", "2b", 0, 0, 0.5]], "relaxed_in": "r²SCAN", "starting_structure": "a calculated one from the Alexandria database"}, "values": {"filled_shells": {"Mn 3d": {"electrons_per_atom": 5.5, "centre_eV": -3.45, "lower_mark_eV": -5.6, "upper_mark_eV": -1.7}, "Pt 5d": {"electrons_per_atom": 9.3, "centre_eV": -3.49, "lower_mark_eV": -6.0, "upper_mark_eV": -1.9}, "Au 5d": {"electrons_per_atom": 9.7, "centre_eV": -5.39, "lower_mark_eV": -7.0, "upper_mark_eV": -3.1}, "Zn 3d": {"electrons_per_atom": 10.0, "centre_eV": -7.72, "lower_mark_eV": -8.0, "upper_mark_eV": -6.6}}, "states_at_the_fermi_level_per_eV_per_atom": 0.24, "mean_states_per_eV_per_atom_in_ranges_from_the_fermi_level": {"−1.5 to 0 eV": 0.31, "−0.3 to 0 eV": 0.23, "0 to 0.3 eV": 0.31, "0 to 1.5 eV": 0.46}, "shares_at_the_fermi_level_percent": {"Mn 3d": 21, "Pt 5d": 16, "Au 5d": 6, "the rest": 57}, "states_at_the_fermi_level_per_eV_per_atom_of_its_element": {"Mn 3d": 0.2, "Pt 5d": 0.15, "Au 5d": 0.056, "Zn 3d": 0.004}}, "ground_state": {"method": "r²SCAN", "program": "our DFT code", "energy_above_hull_meV_per_atom": 46, "magnetic_order": "antiferromagnetic"}, "notes_on_the_results": {"notes": ["Within 1.5 eV of the Fermi level the density of states, per eV and atom and averaged over about 0.1 eV, is highest (0.68) at +1.35 eV. Within 1.5 eV of the Fermi level it is lowest (0.23) at −0.10 eV.", "The rest of the states lies in shells that aren't named, such as most elements' outer s, or in no orbital, as between the atoms. At the Fermi level it is so large that the named shells are a poor description. Most metals' empty p shells aren't projected on, so their neighbours' counts and shares take in part of that weight.", "The remaining notes are on the crystal's structure and ground state.", "The crystal's relaxation began in space group F-43m with 4 atoms in the primitive cell, and didn't keep that symmetry."]}, "run_times": {"this_property": ["Our DFT code, r²SCAN single point with density of states (16 atoms, 7×7×7 k-mesh, 12×12×12 k-mesh for the density of states, spin-polarised): 65 s on 16 vCPUs (AMD EPYC)."]}}